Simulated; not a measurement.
{"formula": "Sr2Au3Zn5", "space_group": "P-4m2", "property": "relaxed structure and formation energy", "method": {"name": "r²SCAN", "program": "dft", "known_error": "On alloys and other crystals with few anions or none in our tests, it missed measured formation enthalpies by 0.05 eV per atom and volumes by 1.5% on average. Its competing phases and elements may have used any of our builds. Put on one zero, their energies agreed within 0.13 meV per atom in nine of ten, but about one magnetic run in fifty ended in another state."}, "notes": ["The values with spin–orbit coupling rest on a further run, with no atom moved. All the others leave it out.", "The hull is built from a list of measured and predicted phases of these elements, in the same method. Most of those were relaxed by a learned potential and then loosely by DFT, which in a few left the potential's cell as it was.", "In our tests the cohesive energies of 22 transition metals missed by 0.4 eV per atom on average, and a compound carries its elements' errors in proportion.", "The states at the Fermi level are averaged over about 0.1 eV.", "A label such as Au1 counts that element's sites, in the structure's order.", "The formation energy is relative to fcc Sr (ferromagnetic in r²SCAN, unlike the real metal; the moments lower that metal by about 8 meV per Sr atom), fcc Au and hcp Zn."], "values": {"formation_energy_eV_per_atom": -0.413, "energy_above_hull_meV_per_atom": 87, "cohesive_energy_eV_per_atom": 2.54, "band_gap_eV": 0.0, "states_at_fermi_level_per_eV_per_atom": 0.4, "unenhanced_sommerfeld_coefficient_mJ_per_K2_per_mol_of_atoms": 0.95, "density_g_per_cm3": 8.66, "volume_Å3_per_atom": 20.97, "magnetic_order": "none", "formation_energy_with_spin_orbit_eV_per_atom": -0.415, "band_gap_with_spin_orbit_eV": 0.0, "states_at_fermi_level_with_spin_orbit_per_eV_per_atom": 0.41, "dimensions_of_bonding": 3, "is_polar": false, "nearest_neighbours_Å": {"Zn–Zn": 2.57, "Au–Zn": 2.58, "Au–Au": 2.77, "Sr–Au": 3.22}, "neighbours": {"Sr": "6 Au (4 at 3.22 and 2 at 3.60 Å) and 10 Zn (4 at 3.34, 4 at 3.58 and 2 at 3.60 Å)", "Au1": "4 Au at 2.77 Å, 4 Zn at 3.01 Å and 4 Sr at 3.60 Å [distorted cuboctahedron]", "Au2": "3 Zn (1 at 2.58 and 2 at 2.77 Å), 2 Au at 2.77 Å and 4 Sr at 3.22 Å", "Zn1": "8 Au (4 at 2.77 and 4 at 3.01 Å) and 4 Sr at 3.60 Å [distorted cuboctahedron]", "Zn2 and Zn3": "8 Zn (4 at 2.57 and 4 at 3.01 Å) and 4 Sr at 3.58 Å [distorted cuboctahedron]", "Zn4": "4 Zn at 2.57 Å, 1 Au at 2.58 Å and 4 Sr at 3.34 Å"}, "lowest_mixture_of_other_formulas": [{"formula": "SrAu2Zn2", "space_group": "I4/mmm", "share_of_atoms": 0.407, "formation_energy_eV_per_atom": -0.558, "structure_is_from": "OQMD"}, {"formula": "Sr3Au4Zn4", "space_group": "Immm", "share_of_atoms": 0.378, "formation_energy_eV_per_atom": -0.598, "structure_is_from": "OQMD"}, {"formula": "Sr4Zn51", "space_group": "R-3", "share_of_atoms": 0.216, "formation_energy_eV_per_atom": -0.219, "structure_is_from": "the Materials Project"}], "energy_above_that_mixture_meV_per_atom": 87}, "structure": {"cell": {"a": 4.256, "c": 11.574}, "sites": [["Sr", "2g", 0, 0.5, 0.251], ["Au", "1a", 0, 0, 0], ["Au", "2g", 0, 0.5, 0.847], ["Zn", "1b", 0.5, 0.5, 0], ["Zn", "1c", 0.5, 0.5, 0.5], ["Zn", "1d", 0, 0, 0.5], ["Zn", "2g", 0, 0.5, 0.6237]], "relaxed_in": "r²SCAN", "before_relaxation": {"source": "a calculated one from the Alexandria database", "space_group": "P-4m2", "cell": {"a": 4.208, "c": 12.184}, "sites": [["Sr", "2g", 0, 0.5, 0.2546], ["Au", "1a", 0, 0, 0], ["Au", "2g", 0, 0.5, 0.8437], ["Zn", "1b", 0.5, 0.5, 0], ["Zn", "1c", 0.5, 0.5, 0.5], ["Zn", "1d", 0, 0, 0.5], ["Zn", "2g", 0, 0.5, 0.6276]]}}, "notes_on_the_results": {"notes": ["DFT reaches this structure both by itself and after a learned potential has taken the relaxation's first steps. No distortion of lower symmetry was looked for, except any that an order of spins or orbitals brings, so the crystal may be unstable against one.", "Another structure of this formula, one from Alexandria in space group Ibam, lies 68 meV per atom below the crystal. That structure has a formation energy of −0.482 eV per atom and 20.9 Å³ per atom, and is listed with 20 atoms in its primitive cell. On its own mesh of k-points, that structure's gap is zero in r²SCAN.", "No lower state came from starting with parallel spins."]}, "run_times": {"relaxation_and_ground_state": ["The learned potential PET-MAD, first guess at the structure, which DFT may not use (10 atoms): 16 s on 4 vCPUs (AMD EPYC).", "r²SCAN single point, 6 runs (10 atoms): from 21 s (144 k-points, light settings) to 43 s (384 k-points) on 4 vCPUs (Intel Xeon), summing to 3.0 min.", "r²SCAN relaxation, 2 runs (10 atoms): 15 s (196 k-points, 4 steps) and 26 s (384 k-points, 8 steps) on 16 vCPUs (Intel Xeon).", "r²SCAN relaxation, 2 runs (10 atoms): 22 s (72 k-points, 3 steps) and 49 s (100 k-points, 7 steps) on 4 vCPUs (Intel Xeon).", "r²SCAN single point with band energies (10 atoms, 256 k-points, bands at 121 k-points): 22 s on 16 vCPUs (Intel Xeon).", "r²SCAN single point with density of states (10 atoms, 147 k-points, 1,176-point k-mesh for the density of states): 9 s on 16 vCPUs (AMD EPYC).", "r²SCAN+SOC single point with density of states (10 atoms, 147 k-points, 1,176-point k-mesh for the density of states): 50 s on 16 vCPUs (Intel Xeon).", "Together these used 50 vCPU-minutes."]}}